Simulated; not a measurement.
{"formula": "Sc6IrP2", "space_group": "P-62m", "property": "relaxed structure and formation energy", "method": {"name": "r²SCAN", "program": "dft", "known_error": "On compounds other than oxides and halides in our tests, it missed measured formation enthalpies by 0.06 eV per atom and volumes by 1.6% on average. Its competing phases and elements may have used any of our builds. Put on one zero, their energies agreed within 0.13 meV per atom in nine of ten, but about one magnetic run in fifty ended in another state."}, "notes": ["A learned potential took the relaxation's first steps, and DFT finished it. No distortion of lower symmetry was looked for, except any that an order of spins or orbitals brings, so the crystal may be unstable against one.", "The values with spin–orbit coupling rest on a further run, with no atom moved and the spins started along c. All the others leave it out.", "The hull is built from a list of measured and predicted phases of these elements, in the same method. Most of those were relaxed by a learned potential and then loosely by DFT, which in a few left the potential's cell as it was.", "In our tests the cohesive energies of 22 transition metals missed by 0.4 eV per atom on average, and a compound carries its elements' errors in proportion.", "The states at the Fermi level are averaged over about 0.1 eV.", "A label such as Sc1 counts that element's sites, in the structure's order.", "The formation energy is relative to hcp Sc (ferromagnetic in r²SCAN, unlike the real metal; the moments lower that metal by about 40 meV per Sc atom), fcc Ir and black P (measured enthalpies usually start from red P or else from white P, which lies higher).", "Our list of phases has no other structure of this formula, so none was compared.", "r²SCAN can give a metal moments that are too large, or that the real one lacks, and can choose the wrong order."], "structure": {"cell": {"a": 7.227, "c": 3.856}, "sites": [["Sc", "3f", 0.4101, 0, 0], ["Sc", "3g", 0.7458, 0, 0.5], ["Ir", "1a", 0, 0, 0], ["P", "2d", "1/3", "2/3", 0.5]], "relaxed_in": "r²SCAN", "before_relaxation": {"source": "a calculated one from the Alexandria database", "space_group": "P-62m", "cell": {"a": 7.225, "c": 3.856}, "sites": [["Sc", "3f", 0.4061, 0, 0], ["Sc", "3g", 0.7432, 0, 0.5], ["Ir", "1a", 0, 0, 0], ["P", "2d", "1/3", "2/3", 0.5]]}}, "values": {"formation_energy_eV_per_atom": -1.031, "energy_above_hull_meV_per_atom": 72, "cohesive_energy_eV_per_atom": 5.26, "band_gap_eV": 0.0, "states_at_fermi_level_per_eV_per_atom": 0.51, "unenhanced_sommerfeld_coefficient_mJ_per_K2_per_mol_of_atoms": 1.21, "density_g_per_cm3": 4.99, "volume_Å3_per_atom": 19.38, "magnetic_order": "ferromagnetic", "kind_of_order_is_decided_in_this_method": true, "net_moment_μB_per_formula_unit": 3.61, "formation_energy_with_spin_orbit_eV_per_atom": -1.03, "band_gap_with_spin_orbit_eV": 0.0, "states_at_fermi_level_with_spin_orbit_per_eV_per_atom": 0.56, "dimensions_of_bonding": 3, "is_polar": false, "nearest_neighbours_Å": {"Sc–Ir": 2.66, "Sc–P": 2.74}, "neighbours": {"Sc1": "4 P at 2.91 Å, 1 Ir at 2.96 Å and 6 Sc (2 at 3.10 and 4 at 3.23 Å)", "Sc2": "2 Ir at 2.66 Å, 2 P at 2.74 Å and 8 Sc (2 at 3.10, 2 at 3.18 and 4 at 3.23 Å)", "Ir": "9 Sc (6 at 2.66 and 3 at 2.96 Å) [tricapped trigonal prism]", "P": "9 Sc (3 at 2.74 and 6 at 2.91 Å)"}, "shortest_distances_of_other_pairs_Å": {"Ir–Ir": 3.86}, "lowest_mixture_of_other_formulas": [{"formula": "Sc3P2", "space_group": "Pnma", "share_of_atoms": 0.509, "formation_energy_eV_per_atom": -1.425, "structure_is_from": "the Materials Project"}, {"formula": "Sc11Ir4", "space_group": "Fm-3m", "share_of_atoms": 0.417, "formation_energy_eV_per_atom": -0.746, "structure_is_from": "the Materials Project"}, {"formula": "Sc3P", "space_group": "Pnma", "share_of_atoms": 0.074, "formation_energy_eV_per_atom": -0.893, "structure_is_from": "the Materials Project"}], "energy_above_that_mixture_meV_per_atom": 72}, "notes_on_the_results": {"notes": ["Through its 4 P, Sc1 shares edges with 8 Sc, and corners with 16 Sc (Sc–P–Sc 70 to 139°). Through its 2 P, Sc2 shares edges with 2 Sc, and corners with 12 Sc (Sc–P–Sc 70 to 139°). That count leaves out Ir."]}, "run_times": {"relaxation_and_ground_state": ["The learned potential PET-MAD, first guess at the structure, which DFT may not use (9 atoms): 13 s on 4 vCPUs (AMD EPYC).", "r²SCAN single point, 6 runs (9 atoms): from 11 s (360 k-points, light settings) to 47 s (624 k-points, spin-polarised) on 4 vCPUs (AMD EPYC), summing to 2.8 min.", "r²SCAN single point, 6 runs (spin-polarised, light settings): from 12 s (9 atoms, 360 k-points) to 96 s (18 atoms, 180 k-points) on 16 vCPUs (AMD EPYC), summing to 4.3 min.", "r²SCAN relaxation, 4 runs (spin-polarised): from 18 s (9 atoms, 270 k-points, 6 steps) to 2.1 min (18 atoms, 120 k-points, 6 steps) on 16 vCPUs (AMD EPYC), summing to 4.1 min.", "r²SCAN single point, 2 runs (spin-polarised, light settings): 53 s (9 atoms, 360 k-points) and 72 s (18 atoms, 180 k-points) on 16 vCPUs (AMD EPYC).", "r²SCAN single point with band energies (9 atoms, 624 k-points, bands at 128 k-points, spin-polarised): 26 s on 16 vCPUs (AMD EPYC).", "r²SCAN single point with density of states (9 atoms, 128 k-points, 1,024-point k-mesh for the density of states, spin-polarised): 8 s on 16 vCPUs (AMD EPYC).", "r²SCAN+SOC single point with density of states (9 atoms, 128 k-points, 1,024-point k-mesh for the density of states): 21 s on 16 vCPUs (AMD EPYC).", "Together these used 3.3 vCPU-hours."]}}